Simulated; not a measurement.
{"formula": "Ag2Zn6Ga3", "space_group": "P-1", "property": "plasma frequency and Fermi velocity", "method": {"name": "r²SCAN", "program": "The DFT code and BoltzTraP2 26.3.1", "known_error": "In our tests on 28 metals, its plasma frequencies missed the measured ones by 13% in the median and were mostly too high, most of all in the magnets Fe and FeSn, at 1.7 and 2.6 times the measured."}, "notes": ["BoltzTraP2 interpolated the bands from 13704 irreducible k-points. The sums over the Fermi surface are at 300 K, without spin–orbit coupling. The plasma frequency is Drude's, unscreened. All electrons are taken to have one mean free path λ, which isn't calculated. Correlations that make electrons heavier are left out."], "structure": {"cell": {"a": 5.354, "b": 6.053, "c": 6.148, "alpha": 106.66, "beta": 105.95, "gamma": 102.46}, "sites": [["Ag", "2i", 0.276, 0.4548, 0.0912], ["Zn", "2i", 0.1838, 0.6369, 0.7268], ["Zn", "2i", 0.3459, 0.2766, 0.4623], ["Zn", "2i", 0.4464, 0.0884, 0.8269], ["Ga", "1a", 0, 0, 0], ["Ga", "2i", 0.1239, 0.8136, 0.3726]], "relaxed_in": "r²SCAN", "starting_structure": "a calculated one from the Alexandria database"}, "values": {"plasma_frequency_eV": 6.99, "rms_fermi_velocity_1e5_m_per_s": 10.9, "resistivity_times_mean_free_path_1e-16_ohm_m2": 11.7, "lowest_plasma_frequency_eV": 6.0, "highest_plasma_frequency_eV": 7.61, "resistivity_times_mean_free_path_along_best_axis_1e-16_ohm_m2": 9.58, "resistivity_times_mean_free_path_along_worst_axis_1e-16_ohm_m2": 15.8}, "ground_state": {"method": "r²SCAN", "program": "dft", "energy_above_hull_meV_per_atom": 73, "magnetic_order": "none"}, "notes_on_the_results": {"notes": ["The plasma frequency is 7.61 eV at 14° from [01−1], 7.25 at 11° from a and 6.00 at 22° from the normal to the ac plane, with a root mean square of 6.99. On their own k-mesh, these sums have 0.25 states per eV and atom at the Fermi level.", "The resistivity times λ is 9.58 × 10⁻¹⁶ Ω m² at 12° from [01−1], 11.4 at 6° from a and 15.8 at 22° from [011], with a harmonic mean of 11.7."]}, "run_times": {"this_property": ["r²SCAN single point with band energies, 18 runs (11 atoms, 288 k-points): from 19 s (bands at 253 k-points) to 54 s (bands at 1,713 k-points) on 16 vCPUs (AMD EPYC), summing to 12 min.", "BoltzTraP2, band interpolation and Boltzmann transport, 3 runs (11 atoms, 6 bands): from 16 s (662 irreducible k-points) to 22 s (1,658 irreducible k-points) on 4 vCPUs (AMD EPYC), summing to 55 s.", "BoltzTraP2, band interpolation and Boltzmann transport, 2 runs (11 atoms, 6 bands): 68 s (4,988 irreducible k-points) and 10 min (13,704 irreducible k-points) on 32 vCPUs (AMD EPYC).", "Together these used 9.3 vCPU-hours."]}}